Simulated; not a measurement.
{"formula": "Tl2Ac2Ti3O10", "space_group": "I4/mmm", "property": "refractive index and optical absorption", "method": {"name": "r²SCAN+rVV10 by independent particles, moved to HSE06's gap, without excitons, local fields, phonons or spin–orbit coupling", "program": "dft", "known_error": "In our tests on 54 crystals with direct gaps over 1.2 eV, it missed the refractive index measured below the gap by 3% on average, while Abbe numbers were about a quarter too high, and absorption near the edge was often only half the measured."}, "notes": ["If p, d or f levels of Tl form a band edge, spin–orbit coupling mixes them, which can brighten a weak or forbidden transition, though not one that parity forbids, and can shrink the spread between polarisations.", "The onsets share the error of HSE06's gap. In our tests on 25 oxides of early transition metals to which it gave 2 to 4 eV, HSE06 missed the measured gap, mostly an edge of absorption, by 0.4 eV on average, and was usually too wide.", "Coordinates of k are in the reciprocal axes of the conventional cell.", "The remaining notes are on the crystal's structure and ground state.", "The gap in r²SCAN+rVV10 is typically 20 to 30% too narrow, by our tests."], "caution": "Some of these results are doubtful; see the notes after them.", "structure": {"cell": {"a": 3.897, "c": 31.26}, "sites": [["Tl", "4e", 0, 0, 0.2906], ["Ac", "4e", 0, 0, 0.4308], ["Ti", "2a", 0, 0, 0], ["Ti", "4e", 0, 0, 0.1373], ["O", "4c", 0, 0.5, 0], ["O", "4e", 0, 0, 0.0617], ["O", "4e", 0, 0, 0.193], ["O", "8g", 0, 0.5, 0.1247]], "relaxed_in": "r²SCAN+rVV10", "starting_structure": "a guess, made by putting other elements into another crystal's structure, and relaxing or resizing it with learned potentials"}, "values": {"refractive_index_at_long_wavelengths": 2.28, "electronic_permittivity": 5.21, "refractive_index_at_589_nm": 2.36, "refractive_index_at_589_nm_by_polarisation": {"across c": 2.36, "along c": 2.38}, "birefringence_at_long_wavelengths": 0.028, "birefringence_at_589_nm": 0.02, "abbe_number": 22, "onset_of_direct_absorption_at_1_per_μm_eV": 4.18, "onset_above_band_gap_eV": 1.61, "onset_of_direct_absorption_at_10_per_μm_eV": 4.31, "direct_absorption_at_589_nm_per_μm": 0, "efficiency_of_an_ideal_solar_cell_0.5_μm_thick_by_direct_absorption_percent": 0.1}, "ground_state": {"method": "r²SCAN+rVV10", "program": "dft", "energy_above_hull_meV_per_atom": 0, "magnetic_order": "none"}, "notes_on_the_results": {"notes": ["Every transition is moved up by 1.07 eV, which makes the least direct gap 3.52 eV, as in HSE06. The band gap in HSE06 is 2.57 eV, and without phonons nothing is absorbed between the two.", "The transition across r²SCAN+rVV10's least direct gap, at the zone-boundary point k = (0, 0, 1), is forbidden or nearly so: its Kane energy 2|p|²/m is under 0.01 eV. The first transition at that point whose mean Kane energy is 1 eV or more lies 0.75 eV higher.", "Direct absorption that is under 1 per μm, but can still matter in a thick piece, begins at the least direct gap of 3.52 eV.", "Some polarisation reaches 1 per μm at 4.16 eV, and at 4.47 eV all of them do, a spread of 0.31 eV. By axis, it is first reached at 4.16 eV across c and 4.47 eV along c.", "Up to 11 eV, the mean ε₂, smoothed by 0.1 eV, has peaks of 8.0 at 6.1 eV, 6.8 at 7.5 eV and 5.3 at 9.0 eV.", "Sunlight (AM1.5G) offers 5.4 mA/cm² above the band gap of 2.57 eV, of which a film 500 nm thick on a mirror, with no reflection at its front, absorbs 0.1 by direct transitions. With only the radiative loss of a perfect absorber with that gap, a film's efficiency would be 0.1%. With so indirect a gap a real film also absorbs with a phonon's help, as silicon does, and could be far more efficient.", "Spin–orbit coupling, which is left out, narrows the least direct gap by 0.07 eV, and may move the onsets by as much."]}, "run_times": {"this_property": ["HSE06 single point with band energies (17 atoms, 49 k-points, bands at 3 k-points): 27 s on 32 vCPUs (Intel Xeon).", "r²SCAN+rVV10 single point with independent-particle optics, 2 runs (17 atoms, 81 k-points): 31 s (1 k-point for the optics, 64 empty bands) and 8.1 min (91 empty bands, k·p interpolation between the k-points) on 4 vCPUs (Intel Xeon).", "Together these used 49 vCPU-minutes."]}}